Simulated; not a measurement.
{"formula": "ScCl3", "space_group": "R-3", "property": "an error bar on a formation energy", "method": {"name": "BEEF-vdW's ensemble, starting from the crystal as relaxed in r²SCAN+rVV10", "program": "VASP 6.6.1", "settings": {"compare": "elements"}, "run_in": "BEEF-vdW", "as_run": ["Energies in BEEF-vdW, by VASP. Each spread is one standard deviation over its ensemble of functionals, with the structures and densities held.", "The crystal was relaxed again in BEEF-vdW, without spin, as its ground state had no moments, and its volume grew by 10.3%."], "by_quantity": ["formation energy: BEEF-vdW, with its ensemble's spread"], "in_general": "The crystal, its elements and competing phases are relaxed in BEEF-vdW, which has an ensemble of variants (Wellendorff et al., 2012). All variants are GGAs with the same dispersion, so their spread misses shared errors. Of our 124 nonmagnetic compounds, 65% had a measured enthalpy within one spread. BEEF-vdW's formation enthalpies averaged 0.18 eV per atom too shallow for insulators, 0.12 for carbides, nitrides and borides, and about right for intermetallics. VASP gives the energies, their parts, forces and stresses, and ASE makes the ensemble's members from the parts. Our own scripts step the structures to their minima, take differences between phases, and work out the members' spread and shares."}, "notes": ["Energies in BEEF-vdW, by VASP. Each spread is one standard deviation over its ensemble of functionals, with the structures and densities held.", "It wasn't set against any competing phase."], "caution": "Some of these results are doubtful; see the notes after them.", "structure": {"cell": {"a": 6.346, "c": 17.579}, "sites": [["Sc", "6c", 0, 0, 0.1665], ["Cl", "18f", -0.0005, 0.3555, 0.5803]], "relaxed_in": "r²SCAN+rVV10", "starting_structure": "a measured one from the Crystallography Open Database"}, "values": {"formation_energy_in_BEEF-vdW_in_eV_per_atom": "-2.291 (relaxed again to a volume 10% larger than its ground state's)", "spread_of_the_formation_energy_over_BEEF-vdW's_ensemble_in_eV_per_atom": "0.195 (relaxed again to a volume 10% larger than its ground state's)"}, "notes_on_the_results": {"notes": ["The crystal was relaxed again in BEEF-vdW, without spin, as its ground state had no moments, and its volume grew by 10.3%.", "Formation energy: −2.291 eV per atom, with a spread of 0.195, from hcp Sc (space group P6_3/mmc, ferromagnetic in BEEF-vdW, unlike the real metal) and Cl₂ molecules.", "In BEEF-vdW the crystal relaxed again to a volume 10% larger than its ground state's. So a difference from a value for the ground state's structure may be partly the structure's."], "on_the_method": {"uncertainty_of_the_calculation": {"formation energy": "0.19 eV per atom"}}}, "run_times": {"this_calculation": ["VASP, BEEF-vdW single point (8 atoms, 3×3×3 k-mesh, light settings): 45 s on 16 vCPUs (AMD EPYC).", "The learned potential PET-OMat, finite-difference Hessian to precondition DFT's relaxation, 2 runs (8 atoms): 11 to 12 s each on 4 vCPUs (AMD EPYC).", "VASP, BEEF-vdW relaxation, 2 runs (8 atoms): 2.7 min (3×3×3 k-mesh, 5 steps) and 2.9 min (98 k-points, 3 steps) on 16 vCPUs (AMD EPYC).", "VASP, BEEF-vdW single point with its error ensemble, 3 runs: from 67 s (8 atoms, 98 k-points) to 2.6 min (2 atoms, 1 k-point) on 16 vCPUs, summing to 5.3 min.", "Together these used 3.1 vCPU-hours."]}}